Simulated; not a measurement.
{"formula": "Mg8NiRh2", "space_group": "C2/m", "property": "Bader charges", "method": {"name": "r²SCAN, with Bader's analysis of the density", "program": "our DFT code", "known_error": "In our tests on over 100 crystals, our DFT code's and VASP's mean charges of an element differed by 0.01 e in the median, and by about 0.3 e at most, in perchlorates, where our DFT code's match a calculation with all the electrons."}, "notes": ["Sites are numbered by element in the order of the structure's list, and are given only where an element's atoms differ by 0.05 e or more.", "A Bader charge is not an oxidation state: in a salt it's usually smaller, and in an alloy it also counts how the atoms share the space.", "Our own script averages the atoms' charges, and gives any maximum of the density on a bond between two like atoms of a non-metal or metalloid to those atoms.", "Electrons between the atoms, as in an electride, count as an atom's unless the density has a maximum there."], "caution": "The crystal's structure or ground state is in some doubt; see the notes after the results.", "values": {"mean_charges_e": {"Mg": 1.44, "Ni": -3.46, "Rh": -4.01}, "charges_of_unlike_sites_e": {"Mg1": 1.47, "Mg2": 1.44, "Mg3": 1.49, "Mg4": 1.34}, "mean_basin_volumes_Å3": {"Mg": 7.1, "Ni": 42.5, "Rh": 45.4}}, "structure": {"cell": {"a": 13.739, "b": 4.513, "c": 6.939, "beta": 118.09}, "sites": [["Mg", "4i", 0.1163, 0, 0.4436], ["Mg", "4i", 0.1732, 0, 0.9176], ["Mg", "4i", 0.3506, 0, 0.7941], ["Mg", "4i", 0.4629, 0, 0.2753], ["Ni", "2a", 0, 0, 0], ["Rh", "4i", 0.2881, 0, 0.3521]], "relaxed_in": "r²SCAN", "starting_structure": "a calculated one from the Alexandria database"}, "ground_state": {"method": "r²SCAN", "program": "our DFT code", "energy_above_hull_meV_per_atom": 53, "magnetic_order": "none"}, "notes_on_the_results": {"notes": ["The remaining notes are on the crystal's structure and ground state.", "The crystal's relaxation moved far from the starting structure."]}, "run_times": {"this_property": ["Our DFT code, r²SCAN single point with Bader charges (11 atoms, 480 k-points): 19 s on 16 vCPUs (Intel Xeon)."]}}